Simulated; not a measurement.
{"formula": "ScPd5", "space_group": "Cmmm", "property": "relaxed structure and formation energy", "method": {"name": "r²SCAN", "program": "dft", "known_error": "On alloys and other crystals with few anions or none in our tests, it missed measured formation enthalpies by 0.05 eV per atom and volumes by 1.5% on average. Its competing phases and elements may have used one too. Put on one zero, their energies agreed within 0.13 meV per atom in nine of ten, but about one magnetic run in fifty ended in another state."}, "notes": ["A learned potential took the relaxation's first steps, and DFT finished it. No distortion of lower symmetry was looked for, except any that an order of spins or orbitals brings, so the crystal may be unstable against one.", "The hull is built from a list of measured and predicted phases of these elements, in the same method. Most of those were relaxed by a learned potential and then loosely by DFT, which in a few left the potential's cell as it was.", "In our tests the cohesive energies of 22 transition metals missed by 0.4 eV per atom on average, and a compound carries its elements' errors in proportion.", "The states at the Fermi level are averaged over about 0.1 eV.", "A label such as Pd1 counts that element's sites, in the structure's order.", "The formation energy is relative to hcp Sc (ferromagnetic in r²SCAN, unlike the real metal; the moments lower that metal by about 40 meV per Sc atom) and fcc Pd (ferromagnetic in r²SCAN, unlike the real metal; the moments lower that metal by about 10 meV per Pd atom).", "Our list of phases has no other structure of this formula, so none was compared."], "values": {"formation_energy_eV_per_atom": -0.607, "energy_above_hull_meV_per_atom": 0, "cohesive_energy_eV_per_atom": 4.7, "band_gap_eV": 0.0, "states_at_fermi_level_per_eV_per_atom": 0.65, "unenhanced_sommerfeld_coefficient_mJ_per_K2_per_mol_of_atoms": 1.54, "density_g_per_cm3": 10.35, "volume_Å3_per_atom": 15.43, "magnetic_order": "none", "dimensions_of_bonding": 3, "is_polar": false, "nearest_neighbours_Å": {"Pd–Pd": 2.78, "Sc–Pd": 2.78}, "neighbours": {"Sc": "12 Pd (4 at 2.78, 4 at 2.79 and 4 at 2.81 Å) [cuboctahedron]", "Pd1": "4 Sc at 2.79 Å and 8 Pd (4 at 2.79 and 4 at 2.80 Å) [cuboctahedron]", "Pd2": "2 Sc at 2.78 Å and 10 Pd (6 at 2.79 and 4 at 2.81 Å) [cuboctahedron]", "Pd3": "10 Pd at 2.78 to 2.81 Å and 2 Sc at 2.81 Å [cuboctahedron]"}, "shortest_distances_of_other_pairs_Å": {"Sc–Sc": 3.93}, "lowest_mixture_of_other_formulas": [{"formula": "ScPd8", "space_group": "I4/mmm", "share_of_atoms": 0.6, "formation_energy_eV_per_atom": -0.417, "structure_is_from": "Alexandria"}, {"formula": "ScPd3", "space_group": "Pm-3m", "share_of_atoms": 0.4, "formation_energy_eV_per_atom": -0.867, "structure_is_from": "the Materials Project"}], "energy_above_that_mixture_meV_per_atom": -10}, "structure": {"cell": {"a": 3.932, "b": 11.884, "c": 3.962}, "sites": [["Sc", "2a", 0, 0, 0], ["Pd", "2c", 0.5, 0, 0.5], ["Pd", "4i", 0, 0.3344, 0], ["Pd", "4j", 0, 0.1673, 0.5]], "relaxed_in": "r²SCAN", "before_relaxation": {"source": "a calculated one from the Open Quantum Materials Database", "space_group": "Cmmm", "cell": {"a": 3.955, "b": 11.943, "c": 3.991}, "sites": [["Sc", "2a", 0, 0, 0], ["Pd", "2c", 0.5, 0, 0.5], ["Pd", "4i", 0, 0.3343, 0], ["Pd", "4j", 0, 0.1672, 0.5]]}}, "notes_on_the_results": {"notes": ["The relaxed crystal is itself among the listed phases, one from OQMD.", "No lower state came from starting with parallel spins."]}, "run_times": {"relaxation_and_ground_state": ["The learned potential PET-MAD, first guess at the structure, which DFT may not use (6 atoms): 10 s on 4 vCPUs (AMD EPYC).", "r²SCAN single point, 5 runs (6 atoms): from 8 s (324 k-points, light settings) to 16 s (972 k-points) on 4 vCPUs (AMD EPYC), summing to 58 s.", "r²SCAN relaxation (6 atoms, 400 k-points, 7 steps): 19 s on 4 vCPUs (AMD EPYC).", "r²SCAN single point with band energies (6 atoms, 480 k-points, bands at 358 k-points): 14 s on 16 vCPUs (AMD EPYC).", "Together these used 9.5 vCPU-minutes."]}}